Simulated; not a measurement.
{"formula": "AgPtAuF6", "space_group": "P-31c", "property": "refractive index and optical absorption", "method": {"name": "r²SCAN by independent particles, moved to HSE06's gap, without excitons, local fields, phonons or spin–orbit coupling", "program": "dft", "known_error": "In our tests on 54 crystals with direct gaps over 1.2 eV, it missed the refractive index measured below the gap by 3% on average, while Abbe numbers were about a quarter too high, and absorption near the edge was often only half the measured."}, "notes": ["If this gap lies between the filled and the empty d levels of Pt, excitations within that shell can absorb light far below it.", "The onsets share the error of HSE06's gap. We have no test on such crystals, and in our tests on nine compounds of Pd, Pt or Ir without moments, none an oxide, fluoride or chloride, HSE06 missed the measured gap by 0.3 eV on average, either way.", "The remaining notes are on the crystal's structure and ground state.", "r²SCAN puts Cu's and Ag's filled d levels too high, so such a compound's gap is typically 1 to 2 eV too narrow, and can close.", "With spin–orbit coupling a gap in r²SCAN is usually too narrow, so it needn't be nearer the real one than the gap without."], "caution": "Some of these results are doubtful; see the notes after them.", "values": {"refractive_index_at_long_wavelengths": 1.99, "electronic_permittivity": 3.95, "refractive_index_at_589_nm": 2.13, "refractive_index_at_589_nm_by_polarisation": {"across c": 2.18, "along c": 2.03}, "birefringence_at_long_wavelengths": 0.119, "birefringence_at_589_nm": 0.147, "abbe_number": null, "onset_of_direct_absorption_at_1_per_μm_eV": 3.08, "onset_above_band_gap_eV": 0.39, "onset_of_direct_absorption_at_10_per_μm_eV": 3.17, "direct_absorption_at_589_nm_per_μm": 0, "efficiency_of_an_ideal_solar_cell_0.5_μm_thick_by_direct_absorption_percent": 3.6}, "structure": {"cell": {"a": 6.089, "c": 8.23}, "sites": [["Ag", "2c", "1/3", "2/3", 0.25], ["Pt", "2d", "2/3", "1/3", 0.25], ["Au", "2b", 0, 0, 0], ["F", "12i", 0.0604, 0.3932, 0.6245]], "relaxed_in": "r²SCAN", "starting_structure": "a calculated one from the Alexandria database"}, "ground_state": {"method": "r²SCAN", "program": "dft", "energy_above_hull_meV_per_atom": 93, "magnetic_order": "none"}, "notes_on_the_results": {"notes": ["Every transition is moved up by 1.41 eV, which makes the least direct gap 2.68 eV, as in HSE06. That is also its band gap.", "The transition across r²SCAN's least direct gap, at Γ, is forbidden or nearly so: its Kane energy 2|p|²/m is under 0.01 eV. No transition at that point up to 3.0 eV higher has a mean Kane energy of 1 eV.", "Direct absorption that is under 1 per μm, but can still matter in a thick piece, begins at the least direct gap of 2.68 eV.", "Up to 10 eV, the mean ε₂, smoothed by 0.1 eV, has peaks of 5.1 at 3.7 eV and 5.0 at 9.0 eV.", "The mean index rises by 0.1573 from 656 to 486 nm, for an Abbe number of 7.2, which doesn't count, since the crystal absorbs at or near those wavelengths.", "Sunlight (AM1.5G) offers 4.1 mA/cm² above the band gap of 2.68 eV, of which a film 500 nm thick on a mirror, with no reflection at its front, absorbs 1.7. With only the radiative loss of a perfect absorber with that gap, a film's efficiency would be 3.6%. That is as uncertain as the absorption near the edge.", "The shift exceeds the gap that it corrects, so the strength of the absorption near the edge is uncertain. If p, d or f levels of Pt and Au form a band edge, spin–orbit coupling mixes them, which can brighten a weak or forbidden transition, though not one that parity forbids.", "Spin–orbit coupling, which is left out, narrows the least direct gap by 0.37 eV, and may move the onsets by as much. A solar cell's efficiency could be far from this one."]}, "run_times": {"this_property": ["HSE06 single point with band energies (18 atoms, 81 k-points, bands at 4 k-points): 41 s on 16 vCPUs (AMD EPYC).", "r²SCAN single point with independent-particle optics (18 atoms, 81 k-points, 164 bands, k·p interpolation between the k-points): 63 s on 4 vCPUs (AMD EPYC).", "r²SCAN single point with independent-particle optics (18 atoms, 81 k-points, 1 k-point for the optics, 34 empty bands): 19 s on 4 vCPUs (AMD EPYC).", "Together these used 16 vCPU-minutes."]}}